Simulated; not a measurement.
{"material": "Pnnm CrB₄(100) on C2/m CuAl(001)", "family": "joints between two conductors", "design": {"substrate": "CuAl", "film": "CrB4", "fit": 1}, "method": "One abrupt interface between two stoichiometric slabs in vacuum, at 0 K, with the film strained to the substrate. Indices are on the axes of each space group's standard setting. Each crystal was relaxed beforehand in r²SCAN+rVV10 in VASP. The learned potential PET-MAD ranked its faces and endings, and with D3 chose the arrangement, and but for magnetic metals and some other magnets set the film's thinning and inner displacements and each slab's far face, which DFT holds as they are. r²SCAN+rVV10 in our DFT code (PAW, 480 eV, dipole correction) relaxed up to 6 Å on each side of the interface, and the same atoms of each slab alone, for up to three pairs of endings. The values are those of the pair with the highest work of separation less the cost of its two cuts, which is the potential's less what the bare slabs gain in DFT.", "check_against_measurements": {"summary": "The works were compared with published values for 30 pairs. The 6 pairs of solid elements, whose values rest on estimated surface energies, were 0.27 J/m² off (root mean square), but the 24 of a metal on a carbide, nitride or boride, mostly measured as liquid drops and then raised by 28% (the median by which the solid metals' calculated surface energies exceed their liquids' measured surface tensions), were 1.3 J/m² too high on average, and their differences hardly beat predicting none (1.15 against 1.26 J/m²). The work functions of 41 faces, nearly all of elements, were 0.31 eV off, and 0.11 eV too low on average. Works between other compounds, and the distance, are unchecked. About a fifth of the library was added after this comparison: most of its magnets, ordered alloys and semimetals, every crystal of over 24 atoms, and those with Pr, Nd or a noble gas.", "properties": {"work of separation": {"bar": "missed, with an error in a change of 1.18 J/m², against a bar of 0.45 and 1.44 for predicting no change", "least_change_taken_as_resolved": "1.45 J/m²"}, "contact potential": {"bar": "missed, with an error in a change of 0.41 eV, against a bar of 0.30 and 0.82 for predicting no change", "least_change_taken_as_resolved": "0.45 eV"}}}, "warnings": ["Nothing tests how far the two crystals would react in time, or whether this interface could be grown. Other faces, endings or oxygen contents can give very different values."], "caution": "Some of these results are doubtful; see the notes after them.", "substrate": {"formula": "CuAl", "space_group": "C2/m", "lattice_lengths_A": [11.932, 4.062, 6.834], "face": "(001)", "cells_in_the_ending": 1, "outer_planes_before_relaxing": "Cu₂, Al₂ at 1.4 Å, Al at 1.7 Å, Cu₂ at 3.0 Å", "on_the_relaxed_bare_face": "each element's outermost atom lies at a depth of 0.0 Å for Cu and 1.1 Å for Al", "bare_work_function_eV": 4.49}, "film": {"formula": "CrB4", "space_group": "Pnnm", "lattice_lengths_A": [4.706, 5.452, 2.845], "face": "(100)", "cells_in_the_ending": 1, "outer_planes_before_relaxing": "Cr, B₂ at 0.9 Å, B₂ at 1.4 Å, Cr at 2.4 Å", "on_the_relaxed_bare_face": "each element's outermost atom lies at a depth of 0.0 Å for Cr and 0.8 Å for B", "note": "The lattice lengths are the unstrained crystal's, and the bare levels the strained film's.", "bare_work_function_eV": 3.86}, "fit": "3 cells of CrB₄(100) on 2 of CuAl(001), with [011] along [110], in 48.5 Å² and 135 atoms; the film is strained by +4.5% and −0.4% in the plane and −0.6% along its normal", "values": {"work_of_separation_J_per_m2": 4.42, "shortest_distance_across_A": 2.06, "contact_potential_eV": -0.63}, "standard_errors": {"work_of_separation_J_per_m2": 0.03, "contact_potential_eV": 0.15, "shortest_distance_across_A": 0.01}, "definitions": {"work_of_separation_J_per_m2": "The energy to part the interface into two relaxed slabs, with the film still strained.", "shortest_distance_across_A": "The shortest distance between an atom of the substrate and one of the film.", "contact_potential_eV": "The film's work function less the substrate's, on the bare faces that join.", "standard_errors": "Rough allowances for tied endings, a field in a slab, charge in r²SCAN's bands or a semimetal's gap on the k-mesh. They aren't statistical, and leave out the method's own error."}, "search": ["the learned potential PET-MAD, with D3's dispersion, relaxed 126 placings of 9 pairs of endings, and has a work of separation of 4.41 J/m² for this one", "CuAl ends, before relaxing and in one cell of its face, in Cu₂, Al₂ at 1.4 Å, Al at 1.7 Å, Cu₂ at 3.0 Å", "CrB₄ ends, before relaxing and in one cell of its face, in Cr, B₂ at 0.9 Å, B₂ at 1.4 Å, Cr at 2.4 Å"], "other_endings": ["in the same DFT with CuAl ending in Cu₂, CuAl₂ at 1.3 Å, Cu₂ at 2.7 Å, which ranks 0.19 J/m² behind: contact potential −0.93 eV and work of separation 4.35 J/m², with a bare work function of 4.79 eV for CuAl and B–Cu nearest across (its joined cell's furthest atom, of Cu, moved 2.91 Å; less sure, for a rearranged joined cell)", "in the same DFT with CuAl ending in CuAl₂, Cu₂ at 1.3 Å, Al₂ at 2.7 Å, which ranks 0.47 J/m² behind: contact potential −0.18 eV and work of separation 3.95 J/m², with a bare work function of 4.04 eV for CuAl and Cr–Al nearest across (its joined cell's furthest atom, of Al, moved 0.39 Å)", "another pair of endings ties with the first, in this ranking or in the potential's alone, so its values could have come first"], "bonding": "shortest distance across 2.06 Å (B–Cu, the film's atom first); contacts within 1.17 times their covalent radii and 0.7 Å of both atoms' shortest: B–Cu 14.4 per nm² at 2.06–2.50 Å, B–Al 4.1 per nm² at 2.15–2.21 Å, Cr–Cu 12.4 per nm² at 2.36–3.15 Å, Cr–Al 14.4 per nm² at 2.62–3.00 Å", "structure": {"cell_A": [[-2.031, 5.966, 0.0], [-8.124, 0.0, 0.0], [0.0, 0.0, 40.32]], "symbols": "Al Cu Al Cu Cu Al Al Al Cu Cu Al Cu Al Cu Cu Al Al Al Cu Cu Al Cu Al Cu Cu Al Al Al Cu Cu Al Cu Al Cu Cu Al Al Al Cu Cu Al Cu Al Cu Cu Al Al Al Cu Cu Al Cu Al Cu Cu Al Al Al Cu Cu B B B B Cr B B B B Cr B B B B Cr B B B B Cr B B B B Cr B B B B Cr B B B B Cr B B B B Cr B B B B Cr B B B B Cr B B B B Cr B B B B Cr B B B B Cr B B B B Cr B B B B Cr", "substrate_atoms": 60, "positions_from_the_learned_potential_A": [[-2.04, 1.69, 6.77], [-8.13, 0.29, 6.78], [-8.13, 4.88, 6.92], [-8.13, 2.49, 7.92], [-2.04, 4.04, 7.97], [-8.12, 0.19, 9.26], [-2.03, 2.21, 9.51], [-8.13, 4.18, 9.75], [-2.03, 0.32, 10.97], [-8.13, 1.93, 11.0], [-2.03, 5.57, 12.26], [-8.12, 4.13, 12.28], [-2.03, 2.68, 12.31], [-2.03, 0.35, 13.56], [-8.12, 1.99, 13.63], [-8.12, 4.07, 14.87], [-8.12, 0.11, 15.09], [-2.03, 2.12, 15.3], [-2.03, 4.2, 16.55], [-8.12, 5.84, 16.62], [-8.08, 3.55, 17.95], [-2.04, 2.05, 17.76], [-8.13, 0.62, 17.92], [-2.04, 4.27, 19.04], [-8.1, 5.88, 19.16], [-1.28, 2.09, 19.99], [-6.24, 4.09, 22.03], [-10.08, 5.81, 20.95], [-8.12, 2.07, 22.05], [-8.29, 4.14, 20.79], [-6.1, 1.69, 6.77], [-4.07, 0.29, 6.78], [-4.07, 4.88, 6.92], [-4.07, 2.49, 7.92], [-6.1, 4.04, 7.97], [-4.06, 0.19, 9.26], [-6.09, 2.21, 9.51], [-4.07, 4.18, 9.75], [-6.09, 0.32, 10.97], [-4.06, 1.93, 11.0], [-6.09, 5.57, 12.26], [-4.06, 4.13, 12.28], [-6.09, 2.68, 12.31], [-6.09, 0.35, 13.56], [-4.06, 1.99, 13.63], [-4.06, 4.07, 14.87], [-4.06, 0.11, 15.09], [-6.09, 2.12, 15.3], [-6.09, 4.2, 16.55], [-4.06, 5.84, 16.62], [-4.08, 3.51, 17.88], [-6.09, 2.08, 17.91], [-4.04, 0.61, 17.94], [-6.05, 4.29, 19.37], [-4.06, 5.79, 19.32], [-6.34, 2.0, 20.48], [-3.82, 3.56, 20.75], [-4.24, 0.47, 20.85], [-2.41, 1.98, 22.02], [-4.21, 5.65, 21.92], [-6.08, 1.81, 33.55], [-8.65, 4.33, 33.31], [-5.72, 3.45, 33.47], [-6.96, 4.65, 33.11], [-4.41, 2.17, 32.35], [-5.94, 3.66, 31.57], [-7.18, 4.88, 31.27], [-6.18, 1.91, 31.02], [-8.96, 4.64, 30.75], [-7.47, 3.17, 29.98], [-5.98, 1.71, 29.2], [-8.77, 4.45, 28.96], [-5.73, 3.46, 28.67], [-6.99, 4.69, 28.42], [-4.42, 2.18, 27.64], [-5.91, 3.64, 26.87], [-7.18, 4.89, 26.62], [-6.16, 1.88, 26.33], [-8.95, 4.63, 26.13], [-7.49, 3.17, 25.37], [-6.04, 1.74, 24.48], [-8.78, 4.45, 24.23], [-5.75, 3.47, 24.03], [-7.06, 4.76, 23.96], [-4.59, 2.16, 22.95], [-2.02, 5.78, 33.55], [-2.56, 2.34, 33.31], [-7.75, 1.46, 33.47], [-8.99, 2.66, 33.11], [-6.44, 0.18, 32.35], [-7.97, 1.67, 31.57], [-1.09, 2.9, 31.27], [-2.12, 5.89, 31.02], [-2.87, 2.65, 30.75], [-1.38, 1.18, 29.98], [-10.04, 5.68, 29.2], [-2.68, 2.47, 28.96], [-7.76, 1.47, 28.67], [-9.03, 2.7, 28.42], [-6.46, 0.19, 27.64], [-7.95, 1.64, 26.87], [-1.1, 2.89, 26.61], [-2.09, 5.86, 26.3], [-2.87, 2.65, 26.08], [-1.39, 1.19, 25.33], [-1.95, 5.73, 24.44], [-2.7, 2.47, 24.16], [-7.77, 1.47, 23.99], [-0.94, 2.73, 23.84], [-6.38, 0.17, 22.95], [-4.05, 3.8, 33.55], [-4.59, 0.35, 33.31], [-3.69, 5.44, 33.47], [-2.9, 0.67, 33.11], [-2.38, 4.15, 32.35], [-3.91, 5.65, 31.57], [-3.12, 0.91, 31.27], [-4.15, 3.9, 31.02], [-4.9, 0.66, 30.75], [-5.44, 5.16, 29.98], [-3.95, 3.7, 29.2], [-4.71, 0.48, 28.96], [-3.69, 5.45, 28.67], [-2.93, 0.71, 28.42], [-2.39, 4.17, 27.64], [-3.87, 5.63, 26.86], [-3.12, 0.91, 26.61], [-4.12, 3.88, 26.31], [-4.89, 0.66, 26.11], [-5.43, 5.18, 25.35], [-3.97, 3.72, 24.44], [-4.71, 0.5, 24.24], [-3.7, 5.44, 23.95], [-2.97, 0.73, 23.8], [-2.31, 4.21, 22.99]], "relaxed_positions_A": [[-2.04, 1.69, 6.77], [-8.13, 0.29, 6.78], [-8.13, 4.88, 6.92], [-8.13, 2.49, 7.92], [-2.04, 4.04, 7.97], [-8.12, 0.19, 9.26], [-2.03, 2.21, 9.51], [-8.13, 4.18, 9.75], [-2.03, 0.32, 10.97], [-8.13, 1.93, 11.0], [-2.03, 5.57, 12.26], [-8.12, 4.13, 12.28], [-2.03, 2.68, 12.31], [-2.03, 0.35, 13.56], [-8.12, 1.99, 13.63], [-8.12, 4.07, 14.87], [-8.12, 0.11, 15.09], [-2.03, 2.12, 15.3], [-2.03, 4.2, 16.55], [-8.12, 5.84, 16.62], [-8.08, 3.56, 17.96], [-2.05, 2.05, 17.77], [-8.14, 0.61, 17.94], [-2.04, 4.27, 19.06], [-8.11, 5.89, 19.18], [-1.27, 2.09, 20.02], [-6.24, 4.06, 22.08], [-10.08, 5.79, 21.0], [-8.14, 2.06, 22.08], [-8.26, 4.14, 20.8], [-6.1, 1.69, 6.77], [-4.07, 0.29, 6.78], [-4.07, 4.88, 6.92], [-4.07, 2.49, 7.92], [-6.1, 4.04, 7.97], [-4.06, 0.19, 9.26], [-6.09, 2.21, 9.51], [-4.07, 4.18, 9.75], [-6.09, 0.32, 10.97], [-4.06, 1.93, 11.0], [-6.09, 5.57, 12.26], [-4.06, 4.13, 12.28], [-6.09, 2.68, 12.31], [-6.09, 0.35, 13.56], [-4.06, 1.99, 13.63], [-4.06, 4.07, 14.87], [-4.06, 0.11, 15.09], [-6.09, 2.12, 15.3], [-6.09, 4.2, 16.55], [-4.06, 5.84, 16.62], [-4.08, 3.52, 17.9], [-6.09, 2.08, 17.92], [-4.04, 0.6, 17.96], [-6.05, 4.29, 19.36], [-4.06, 5.8, 19.35], [-6.36, 2.01, 20.5], [-3.82, 3.56, 20.79], [-4.27, 0.45, 20.91], [-2.42, 1.95, 22.02], [-4.23, 5.63, 21.97], [-6.09, 1.8, 33.62], [-8.65, 4.32, 33.38], [-5.72, 3.44, 33.55], [-6.96, 4.64, 33.18], [-4.42, 2.16, 32.42], [-5.94, 3.66, 31.65], [-7.18, 4.88, 31.34], [-6.18, 1.9, 31.09], [-8.96, 4.63, 30.82], [-7.47, 3.17, 30.06], [-5.98, 1.7, 29.28], [-8.78, 4.45, 29.03], [-5.73, 3.45, 28.75], [-7.0, 4.68, 28.5], [-4.43, 2.17, 27.72], [-5.91, 3.63, 26.93], [-7.18, 4.87, 26.67], [-6.17, 1.88, 26.37], [-8.95, 4.62, 26.17], [-7.49, 3.17, 25.43], [-6.04, 1.73, 24.51], [-8.79, 4.45, 24.26], [-5.77, 3.47, 24.09], [-7.08, 4.76, 24.01], [-4.55, 2.19, 23.01], [-2.02, 5.78, 33.62], [-2.56, 2.33, 33.38], [-7.75, 1.45, 33.55], [-8.99, 2.65, 33.18], [-6.45, 0.17, 32.42], [-7.97, 1.67, 31.65], [-1.09, 2.89, 31.34], [-2.12, 5.88, 31.09], [-2.87, 2.64, 30.82], [-1.38, 1.18, 30.06], [-10.05, 5.68, 29.28], [-2.68, 2.46, 29.03], [-7.76, 1.47, 28.75], [-9.03, 2.7, 28.5], [-6.46, 0.18, 27.72], [-7.95, 1.64, 26.92], [-1.1, 2.88, 26.66], [-2.09, 5.86, 26.35], [-2.87, 2.64, 26.15], [-1.39, 1.18, 25.4], [-1.95, 5.71, 24.48], [-2.72, 2.47, 24.23], [-7.77, 1.47, 24.02], [-0.95, 2.73, 23.89], [-6.39, 0.16, 23.01], [-4.06, 3.79, 33.62], [-4.59, 0.34, 33.38], [-3.69, 5.43, 33.55], [-2.9, 0.67, 33.18], [-2.39, 4.15, 32.42], [-3.91, 5.65, 31.65], [-3.12, 0.9, 31.34], [-4.15, 3.89, 31.09], [-4.9, 0.65, 30.82], [-5.44, 5.15, 30.06], [-3.95, 3.69, 29.28], [-4.71, 0.47, 29.03], [-3.7, 5.44, 28.75], [-2.94, 0.71, 28.5], [-2.4, 4.16, 27.72], [-3.88, 5.62, 26.91], [-3.12, 0.9, 26.66], [-4.13, 3.87, 26.36], [-4.89, 0.66, 26.16], [-5.44, 5.18, 25.41], [-3.98, 3.72, 24.5], [-4.72, 0.5, 24.27], [-3.7, 5.44, 24.0], [-2.99, 0.73, 23.87], [-2.35, 4.18, 23.04]], "largest_force_eV_per_A": 0.007}, "notes_on_the_results": {"warnings": ["The joined cell has rearranged, moving an atom of Cu in CuAl by 2.6 Å, and another search could end elsewhere."]}, "run_times": ["structure search with the learned potential PET-MAD and D3 (135 atoms): 581 s on 16 vCPUs (AMD EPYC).", "r²SCAN+rVV10 relaxation of a slab in our DFT code, 7 runs (60 to 135 atoms): 37 to 361 s each on 16 vCPUs (AMD EPYC, Intel Xeon).", "r²SCAN+rVV10 single point of a slab in our DFT code, 7 runs (60 to 135 atoms): 44 to 222 s each on 16 vCPUs (AMD EPYC, Intel Xeon)."]}